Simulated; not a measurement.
{"formula": "Li2AuIn", "space_group": "F-43m", "property": "plasma frequency and Fermi velocity", "method": {"name": "r²SCAN", "program": "The DFT code and BoltzTraP2 26.3.1", "known_error": "In our tests on 28 metals, its plasma frequencies missed the measured ones by 13% in the median and were mostly too high, most of all in the magnets Fe and FeSn, at 1.7 and 2.6 times the measured."}, "notes": ["BoltzTraP2 interpolated the bands from 104 irreducible k-points. The sums over the Fermi surface are at 300 K, without spin–orbit coupling. The plasma frequency is Drude's, unscreened. All electrons are taken to have one mean free path λ, which isn't calculated. Correlations that make electrons heavier are left out."], "values": {"plasma_frequency_eV": 7.6, "rms_fermi_velocity_1e5_m_per_s": 11.3, "resistivity_times_mean_free_path_1e-16_ohm_m2": 9.82}, "structure": {"cell": {"a": 6.478}, "sites": [["Li", "4a", 0, 0, 0], ["Li", "4c", 0.25, 0.25, 0.25], ["Au", "4b", 0.5, 0.5, 0.5], ["In", "4d", 0.75, 0.75, 0.75]], "relaxed_in": "r²SCAN", "starting_structure": "a measured one from the Crystallography Open Database"}, "ground_state": {"method": "r²SCAN", "program": "dft", "energy_above_hull_meV_per_atom": 0, "magnetic_order": "none"}, "notes_on_the_results": {"notes": ["On their own k-mesh, these sums have 0.29 states per eV and atom at the Fermi level."]}, "run_times": {"this_property": ["r²SCAN single point with band energies, 3 runs (4 atoms, 9×9×9 k-mesh): from 6 s (bands at 47 k-points) to 13 s (bands at 320 k-points) on 4 vCPUs (AMD EPYC), summing to 27 s.", "BoltzTraP2, band interpolation and Boltzmann transport, 2 runs (4 atoms, 3 bands): 9 s (47 irreducible k-points) and 9 s (104 irreducible k-points) on 4 vCPUs (AMD EPYC).", "Together these used 3.0 vCPU-minutes."]}}